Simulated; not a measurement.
{"formula": "Zn2Ge3O8", "space_group": "P4_332", "property": "Seebeck coefficient against doping and temperature", "of": {"carriers": "holes"}, "method": {"name": "Boltzmann equation at a constant relaxation time, on r²SCAN's bands with spin–orbit coupling", "program": "The DFT code and BoltzTraP2 26.3.1", "known_error": "In our only tests with gaps over 1 eV in r²SCAN, on three oxides and TiCoSb, whose gaps reach 2.2 eV, it fell short of all 14 measured coefficients, typically by a third. Our checks add no k-points between the lines that a note describes, so a value can occasionally be off by several times what they show, above all where many bands cross near an edge, as in a supercell."}, "notes": ["Each mass is that of one parabolic band with as many holes and the same conductivity or Seebeck coefficient.", "While one sign of carrier conducts, the coefficient depends on how the relaxation time changes with energy, and not on its length. The second set of values has scattering in proportion to the density of states, which in doped crystals missed measurements by more, nearly always falling short, and sometimes had the wrong sign.", "Doping only moves the Fermi level in the static crystal's bands, which is crude at 10²¹ per cm³. Phonon drag and polarons are left out, and whether the crystal can be so doped or so heated isn't calculated.", "The remaining notes are on the crystal's structure and ground state.", "The gap in r²SCAN is typically 20 to 30% too narrow, by our tests."], "caution": "Some of these results are doubtful; see the notes after them.", "values": {"net_doping_per_cm3": [1e+18, 1e+19, 1e+20, 1e+21], "seebeck_coefficient_microvolt_per_K": {"300 K": [760, 561, 364, 170], "600 K": [832, 634, 435, 238], "900 K": [873, 675, 477, 279]}, "seebeck_coefficient_with_scattering_by_density_of_states_microvolt_per_K": {"300 K": [682, 484, 288, null], "600 K": [785, 586, 388, 194], "900 K": [841, 643, 445, 249]}, "conductivity_over_relaxation_time_1e18_per_ohm_m_s": {"300 K": [0.0067, 0.067, 0.66, 5.6], "600 K": [0.0033, 0.033, 0.32, 3.0], "900 K": [0.0022, 0.021, 0.21, 2.0]}, "fermi_level_below_the_valence_band_top_eV": {"300 K": [-0.17, -0.11, -0.05, 0.01], "600 K": [-0.42, -0.3, -0.18, -0.05], "900 K": [-0.67, -0.49, -0.31, -0.13]}, "conductivity_mass_in_electron_masses": {"300 K": [4.2, 4.2, 4.3, 5.0], "600 K": [8.6, 8.6, 8.7, 9.5], "900 K": [13, 13, 13, 14]}, "seebeck_mass_in_electron_masses": {"300 K": [7.9, 7.9, 7.8, 7.4], "600 K": [6.9, 6.9, 6.9, 6.6], "900 K": [6.3, 6.3, 6.3, 6.2]}, "highest_power_factor_over_relaxation_time_1e10_W_per_m_K2_s": {"300 K": 16, "600 K": 17, "900 K": 16}, "doping_at_that_power_factor_per_cm3": {"300 K": 8e+20, "600 K": 1e+21, "900 K": 1e+21}, "seebeck_coefficient_at_that_power_factor_microvolt_per_K": {"300 K": 192, "600 K": 238, "900 K": 279}, "gap_of_these_bands_eV": 3.34}, "structure": {"cell": {"a": 8.217}, "sites": [["Zn", "8c", 0.0026, 0.0026, 0.0026], ["Ge", "12d", 0.125, 0.3714, 0.8786], ["O", "8c", 0.3877, 0.3877, 0.3877], ["O", "24e", 0.0986, 0.1394, 0.3959]], "relaxed_in": "r²SCAN", "starting_structure": "a calculated one from the Materials Project"}, "ground_state": {"method": "r²SCAN", "program": "dft", "energy_above_hull_meV_per_atom": 5, "magnetic_order": "none"}, "notes_on_the_results": {"notes": ["The bands have a gap of 3.34 eV, against a gap of 3.35 eV without spin–orbit coupling.", "Within 0.3 eV of their top, the valence bands have maxima at M (3 valleys), at M (3 valleys, 0.03 eV lower), at Γ (one valley, shared by 3 bands, 0.03 eV lower), at R (one valley, 0.07 eV lower) and further off at other points. Valleys with a barrier of under 15 meV between them count as one. Where two bands cross, the interpolation can make the crossing look like a valley.", "The sums count the calculated bands' states within 1.2 eV of the band edges, with BoltzTraP2's limit on the Fermi function's argument (fd._FD_XMAX) set to 60. For the second set, our script finds the mean squared velocity at each energy in bins of 0.005 meV, on up to eight randomly shifted k-meshes.", "BoltzTraP2 interpolated the bands from 133 k-points that symmetry leaves distinct, and misses further points near the edges by about 1 meV. The crystal's lattice planes lie up to 8.2 Å apart, so each k-point near a band edge was put on a line of 20 across the zone, at right angles to those planes. As a check, the sums were repeated with lines of half as many, with other random shifts. That changes the given tables of Seebeck coefficients and conductivities by 4% or less, with a coefficient's size taken as at least 86 μV/K and at most 500. Any that it changes by over 5%, or doesn't give, is null, as is an axis's coefficient wherever its conductivity is. So is any mass or power factor that rests on one, or itself changes by over 10%, or whose best doping isn't settled.", "The highest power factor is sought among the dopings of 10¹⁷ to 10²¹ per cm³ that give the coefficient the carriers' own sign, and leave the Fermi level within 0.5 eV of the gap. At 600 and 900 K it is still rising at one of those limits."]}, "run_times": {"this_property": ["r²SCAN+SOC single point with band energies (52 atoms, 3×3×3 k-mesh, bands at 10 k-points): 4 s on one H100 GPU.", "r²SCAN+SOC single point with band energies, 4 runs (52 atoms, 3×3×3 k-mesh): from 40 s (bands at 8 k-points) to 5.3 min (bands at 57 k-points) on 16 vCPUs, summing to 12 min.", "BoltzTraP2, band interpolation and Boltzmann transport, 2 runs (52 atoms, 70 bands): 73 s (133 irreducible k-points) and 73 s (84 irreducible k-points) on 4 vCPUs (AMD EPYC).", "BoltzTraP2, band interpolation and search for valleys (52 atoms, 70 bands, 26 irreducible k-points): 2 s on 4 vCPUs (AMD EPYC).", "Together these used 3.3 vCPU-hours and 4 s of an H100."]}}